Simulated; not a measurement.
{"formula": "Sr2BiPtO6", "space_group": "C2/m", "property": "band gap", "method": {"name": "HSE06, without phonons or spin–orbit coupling", "program": "dft", "known_error": "In our one test on a magnet of a 4d or 5d metal HSE06's gap was about 2 eV wider than the measured one, and in 44 magnetic insulators of 3d metals it missed by 0.7 eV on average."}, "notes": ["Whether the gap is direct is judged in the zone of the magnetic cell, which is twice as large as the crystal's primitive cell and folds its bands.", "Spin–orbit coupling, which is left out, may narrow this gap.", "In our tests on 266 insulators with bismuth, it took 0.45 eV off the gap in the median, and up to 1.7.", "The remaining notes are on the crystal's structure and ground state.", "The magnetic orders were compared without spin–orbit coupling, which is strong on Pt, and can change which is lowest.", "r²SCAN can choose the wrong magnetic order, or give one to a crystal that really has none."], "caution": "Some of these results are doubtful; see the notes after them.", "structure": {"cell": {"a": 11.407, "b": 5.572, "c": 5.001, "beta": 109.95}, "sites": [["Sr", "4i", 0.2662, 0, 0.7908], ["Bi", "2a", 0, 0, 0], ["Pt", "2d", 0, 0.5, 0.5], ["O", "4i", 0.1816, 0, 0.2711], ["O", "8j", 0.0794, 0.2601, 0.7868]], "relaxed_in": "r²SCAN", "starting_structure": "a calculated one from the Alexandria database"}, "values": {"band_gap_eV": 1.72, "gap_type": "indirect", "least_direct_gap_eV": 1.85, "band_gap_with_spin_orbit_eV": null, "sizes_of_the_largest_moments_within_atomic_spheres_μB": {"Pt": 0.47}}, "ground_state": {"method": "r²SCAN", "program": "dft", "energy_above_hull_meV_per_atom": 61, "band_gap_eV": 0.56, "band_gap_with_spin_orbit_eV": 0.41, "magnetic_order": "antiferromagnetic"}, "notes_on_the_results": {"notes": ["HSE06 can hold up moments and open a false gap in a compound of a 4d or 5d metal that is really a metal, as many ruthenates and molybdates are.", "HSE06 with spin–orbit coupling isn't set up here for magnets. The change that the coupling makes in r²SCAN would leave a gap of 1.57 eV, but what it does to this partly filled shell there needn't hold in HSE06."]}, "run_times": {"this_property": ["HSE06 single point with band energies (20 atoms, 24 k-points, bands at 5 k-points, spin-polarised): 34 s on 16 vCPUs (AMD EPYC)."]}}